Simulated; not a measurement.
{"material": "amorphous Ti₇₄Nb₂₀Bi₆ oxide", "nominal_atomic_percent": {"Bi": 1.95, "Nb": 6.51, "O": 67.43, "Ti": 24.1}, "how_its_cells_were_made": "The learned potential PET-MAD-S 1.6 cooled 6 melts of about 99 atoms (starting temperature 2900 to 3200 K) at 64 to 71 K/ps, with its pressure corrected to DFT's, to 45% of their starting temperature, and then to 300 K in a few ps. VASP, in r²SCAN+rVV10 without spin, then relaxed each glass's atoms and volume at 0 K. Springs kept the hot anions from pairing. So fast a quench leaves more disorder than a real glass has, and the composition may really crystallise or unmix.", "cell": "Number 2 of 6. One cell's values scatter about the glass's.", "atoms_in_the_cell": {"Bi": 2, "Nb": 6, "O": 66, "Ti": 24}, "structure": {"method": "A learned potential's quench, last relaxed in r²SCAN+rVV10 by our DFT code.", "cubic_cell_side_angstrom": 10.575, "positions_angstrom": {"Bi": [[8.19, 5.39, 4.04], [10.56, 4.19, 10.5]], "Nb": [[2.52, 10.37, 10.25], [6.64, 8.76, 4.57], [7.83, 9.62, 7.92], [10.3, 6.67, 7.69], [4.91, 1.82, 0.79], [2.57, 5.05, 7.95]], "O": [[6.43, 2.42, 3.99], [2.51, 7.6, 2.06], [0.7, 3.01, 1.87], [6.92, 8.32, 9.21], [0.29, 0.88, 3.37], [10.36, 3.32, 4.68], [3.09, 1.77, 10.5], [2.24, 8.5, 10.06], [5.15, 1.89, 9.27], [9.42, 5.93, 9.39], [8.02, 9.84, 3.43], [6.08, 5.66, 8.13], [6.17, 10.56, 4.67], [4.34, 10.17, 0.29], [9.63, 10.07, 1.25], [2.88, 4.4, 2.76], [6.27, 0.57, 1.57], [10.4, 2.1, 6.93], [0.64, 10.53, 5.63], [8.8, 4.5, 1.19], [10.45, 7.91, 6.16], [3.25, 0.22, 8.48], [10.23, 1.87, 10.41], [5.0, 3.6, 1.38], [8.68, 2.85, 8.54], [0.39, 5.53, 3.19], [1.37, 6.01, 0.54], [3.89, 5.94, 6.69], [4.51, 6.34, 3.27], [3.68, 5.97, 9.42], [3.85, 1.37, 2.33], [9.66, 7.27, 1.17], [2.33, 9.17, 6.62], [6.9, 2.83, 10.51], [4.83, 8.2, 5.23], [9.53, 5.46, 6.4], [1.67, 6.86, 7.78], [4.02, 3.64, 7.44], [6.67, 5.59, 5.46], [4.49, 1.48, 5.83], [2.22, 2.28, 4.25], [4.8, 7.62, 0.4], [8.37, 1.27, 5.07], [8.01, 0.54, 9.37], [1.59, 0.23, 1.31], [4.53, 4.04, 4.91], [0.09, 8.35, 3.32], [8.64, 1.88, 2.29], [6.96, 6.05, 10.48], [0.55, 4.77, 8.13], [6.62, 4.89, 2.67], [2.3, 1.87, 7.05], [9.25, 8.13, 8.61], [9.43, 10.37, 7.47], [1.85, 4.28, 6.09], [2.65, 9.71, 3.81], [5.29, 8.82, 2.83], [4.61, 8.13, 8.05], [2.37, 7.39, 4.86], [7.84, 7.46, 3.67], [6.72, 0.56, 7.31], [7.49, 8.51, 1.06], [7.37, 8.69, 6.3], [0.87, 0.22, 8.98], [6.52, 3.09, 6.97], [2.35, 3.64, 9.2]], "Ti": [[2.3, 0.7, 3.04], [3.3, 2.81, 5.66], [5.48, 6.98, 9.21], [1.27, 3.83, 3.31], [10.2, 1.21, 1.6], [1.01, 8.73, 5.05], [6.3, 1.63, 5.73], [3.64, 7.91, 3.59], [7.01, 2.13, 8.72], [9.01, 8.77, 2.28], [3.61, 7.79, 6.61], [7.08, 4.44, 0.89], [3.43, 2.18, 8.64], [0.7, 6.9, 2.14], [10.1, 1.43, 5.04], [8.38, 7.27, 10.19], [5.75, 9.14, 1.14], [4.68, 4.58, 3.14], [0.07, 3.9, 6.47], [5.6, 4.8, 6.62], [2.92, 7.03, 0.24], [1.62, 0.18, 7.29], [9.68, 1.28, 8.74], [7.29, 1.07, 3.16]]}}, "density": {"method": "The volume that VASP's r²SCAN+rVV10 gave after the learned potential's quench.", "known_error": "It was 4% from the measured density (root mean square) in 45 oxide glasses and dense films.", "g_per_cm3": 4.47}, "thermal_conductivity": {"method": "Calculated by the harmonic theory of Allen and Feldman, in r²SCAN+rVV10 without spin, by our plane-wave PAW DFT code. That relaxed the cell's atoms again at its volume, to 0.003 eV/Å, and found its force constants by perturbation theory, at 500 eV and Γ. They were interpolated to 4×4×4 wavevectors, with the long-ranged forces of the Born charges. A mode's diffusivity sums its couplings to the others by the heat flux, and we gave that sum's delta function a Gaussian's standard deviation of 1.2 meV, which is four spacings of the lower half of the modes. The modes have Bose–Einstein statistics, and the structure is frozen at every temperature. Anharmonicity, the long free paths of sound waves, any electrons' heat and a film's interfaces are left out.", "known_error": "It usually reads low, and it failed its check on films. For about 55 bulk oxide glasses at room temperature, it gave a median 0.8 of the measured value, and 0.65 to 1.1 for eight in ten. About a quarter of those were measured as diffusivities, which we multiplied by our own heat capacities. For 19 oxide and nitride films the median was 0.8 too, but that range was 0.5 to 1.6, and it predicted the changes between one laboratory's films no better than assuming none. In–Zn and In–Ga–Zn oxides read 0.45 to 0.75, and no oxide of Hf or Zr could be checked. Other temperatures are nearly unchecked, and the cold values can be much lower still, as Si₃N₄'s was at 100 K.", "at_300_k_w_per_m_k": 1.05, "along_x_y_and_z_at_300_k_w_per_m_k": [1.03, 1.06, 1.06], "by_temperature_w_per_m_k": {"100 K": 0.462, "150 K": 0.684, "200 K": 0.848, "250 K": 0.966, "300 K": 1.05, "400 K": 1.16, "500 K": 1.22, "600 K": 1.26}}, "dielectric_response": {"method": "Perturbation theory in r²SCAN+rVV10 by our DFT code, on a shifted 2×2×2 mesh, with the ions' part from the harmonic modes at Γ. One soft mode can dominate that part in a cell.", "known_error": "These weren't themselves checked against measurements. In 356 oxide cells both constants were a median 2% above those of a method in VASP, whose static constant erred by about 25% against measured oxides. That one was 1.6 to 1.8 times too high for five of nine films with much La or Zr, and only 0.4 to 0.6 of the four highest measured constants, those of Nb₂O₅, SrTa₂O₆, LaLuO₃ and a bismuth borate.", "electronic_dielectric_constant": 5.45, "static_dielectric_constant": 29.2, "mean_born_charges_e": {"Bi": 4.95, "Nb": 6.42, "O": -2.68, "Ti": 5.34}}, "run_times": ["r²SCAN+rVV10 relaxation, perturbation theory with a field and Allen–Feldman sums in our DFT code (98 atoms): 514 s on 16 vCPUs (AMD EPYC)."]}